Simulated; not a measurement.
{"fragment": "Ru(CH3C(O)CHC(CH2)O)", "formula": "RuC5H6O2", "face": "Ru(10-11)", "about": "Part of a network of reactions for the thermal atomic layer deposition of Ru on itself. The slab was cut from the crystal at rev-vdW-DF2's lattice (a = 2.711, c = 4.276 Å), and is 6.5 Å thick, with its lowest 50% of atoms held. In rev-vdW-DF2 its surface energy is 10% above that of the lowest face that was tried, (0001). In rev-vdW-DF2's tests of this slab with Cl, CO and an adatom, a finer k-mesh than the energies' moved an energy of adsorption by up to 0.02 eV (1.0%), a wider cell (where the site was the same) by 0.008 eV (0.4%), and more held layers by 0.09 eV (4.8%), where the percentages are of those energies' mean size.", "method": "Plane-wave PAW DFT. rev-vdW-DF2 made the structures and vibrations, from starts that learned potentials proposed, and r²SCAN+rVV10, optB88-vdW and RPBE are single points on those structures. optB88-vdW is close kin to rev-vdW-DF2, so their agreement shows little, and RPBE has no dispersion, so it binds large fragments too weakly. A star marks what is adsorbed. Each fragment is alone in its cell on a clean face, where a film that grows is crowded and rough. Energies are electronic, with no zero-point energy unless they say so. The slab is Ru56, with its lowest 28 atoms held, in a cell of 0.93 nm² by 25 Å, with a dipole correction. Its k-mesh is 2×2 shifted for structures and 3×3 for energies, which are extrapolated from a Gaussian smearing of 0.2 eV. Each energy had a search for lower electronic states. rev-vdW-DF2's also tested for a magnet, and the other methods have spin only where it found one. Free molecules and solids were relaxed in rev-vdW-DF2 too, in cells and meshes of their own, and each method has one cutoff for them and the slab. Atoms count as bonded within 1.22 times the sum of their covalent radii plus 0.1 Å, and hollows of different stacking aren't told apart. Wavenumbers are with the slab held still, so by the reduced mass the stretch of a bond to one of its atoms is too low, by up to about half where that atom is much the lighter.", "search": "The learned potential PET-MAD relaxed 112 starts, which were made by docking it at random sites. It then tried 96 changes to the lowest. Another learned potential relaxed 144 more starts. DFT relaxed 5 of the proposed structures.", "known_errors": ["Against 9 binding energies of H, O and small molecules on Ru, Rh and Ir, derived from measurements, the mean absolute error was 0.33 eV (29% of the mean size) in rev-vdW-DF2, 0.49 (43%) in r²SCAN+rVV10, 0.33 (29%) in optB88-vdW and 0.29 (25%) in RPBE. In rev-vdW-DF2, all of them were too strong. RPBE's error is mostly that of NH₃ and two alkanes, which it binds too weakly or not at all. In rev-vdW-DF2, 7 differences between them of over 0.2 eV (0.61 on average) were 25% off, and 100% had the right sign. So rev-vdW-DF2 missed our pass mark (0.2 eV and 25%, with differences under 50% off and 85% right in sign). Trends between faces are barely tested. No measured case had a halogen, a precursor or a large ligand, or was on Mo or a compound.", "In all 26 whole reactions that were checked against tabulated enthalpies (of metal halides, carbonyls and RuO₄), all four methods put the way from the gaseous precursor to the film too far uphill, by a mean 1.6 to 1.9 eV a molecule (47% to 57% of the mean size). Their spread doesn't show this error, and how it's shared among the steps is unknown.", "A random 75 early fragments were searched again, about three times as hard and from another seed. In rev-vdW-DF2 that found a state over 0.1 eV lower (3% of a mean formation energy) in 6 of them, by at most 0.8 eV. The larger ones among them had had about 50 to 65 starts on PET-MAD, where later ones have 112."], "first_starts_that_became_something_else_on_PET-MAD": {"Ru(CH3C(O)CC(CH2)O)* + H*": 4, "Ru(CH3C(O)CHCO)(CH2)*": 1, "Ru(CH3C(CH)O)* + CH2CO*": 1, "RuH(CH2CO)(CH3CO)C*": 1, "others": 1}, "formation_energy_eV": {"reaction": "Ru(solid) + 5 CH4(g) + 2 H2O(g) → Ru(CH3C(O)CHC(CH2)O)* + 9 H2(g)", "rev-vdW-DF2": 4.19, "r²SCAN+rVV10": 4.56, "optB88-vdW": 4.1, "RPBE": 6.65, "range": "2.55 eV, 52% of their mean size (0.46 eV without RPBE)", "signs": "agree"}, "in_rev-vdW-DF2": {"bonded": "Ru to 4 Ru; C to 2 Ru; C to 1 Ru (×2); O to 2 Ru", "bonds_to_the_slab_Å": {"Ru1–Ru(s)": [2.51, 2.53, 2.53, 2.53], "C2–Ru(s)": [2.19, 2.48], "C5–Ru(s)": [2.49], "O6–Ru(s)": [2.08, 2.39], "C7–Ru(s)": [2.25]}, "own_bonds_Å": {"C2–C5": 1.45, "C5–O6": 1.34, "C5–C7": 1.47, "Ru1–C9": 2.18, "C7–C9": 1.49, "C9–C10": 1.51, "Ru1–O14": 1.97, "C9–O14": 1.34}, "bader_charge_e": -0.75, "bader_charges_e": {"Ru1": 0.31, "C2": -0.21, "C5": 0.55, "O6": -1.05, "C7": -0.13, "C9": 0.54, "C10": 0.02, "O14": -0.99}, "work_function_eV": {"clean": 5.2, "with_it": 4.76}, "d_band_centre_of_the_bonded_atoms_when_clean_eV": -1.38, "largest_move_of_a_slab_atom_Å": 0.2, "wavenumbers_cm-1": "71 87 123 146 162 174 188 194 256 298 334 358 370 394 444 491 554 583 615 675 749 834 881 955 973 988 1005 1130 1200 1233 1253 1324 1347 1370 1406 1420 2618 2915 3003 3008 3046 3050", "poses_and_their_eV_above_it_on_the_structures_mesh": [["Ru to 4 Ru; C to 2 Ru; C to 1 Ru (×2); O to 2 Ru", 0.0], ["Ru to 4 Ru; C to 1 Ru (×3); O to 2 Ru", 0.15], ["Ru to 4 Ru; C to 1 Ru (×2); O to 1 Ru", 0.22], ["Ru to 4 Ru; C to 2 Ru; C to 1 Ru (×2); O to 1 Ru", 0.31]], "structure_Å": "Ru1 0.00 0.00 1.56; C2 -4.67 2.63 1.75; H3 -5.76 2.45 1.98; H4 -4.29 3.49 2.31; C5 -3.91 1.40 1.82; O6 -4.54 0.24 1.59; C7 -2.49 1.41 2.20; H8 -2.16 2.36 2.63; C9 -1.78 0.25 2.79; C10 -2.50 -0.97 3.31; H11 -1.77 -1.73 3.61; H12 -3.09 -0.68 4.19; H13 -3.20 -1.40 2.57; O14 -0.59 0.51 3.37; Ru(s) 1.08 1.39 -0.23; Ru(s) 1.15 -1.34 -0.25; Ru(s) -1.46 -1.42 0.06; Ru(s) -1.52 1.47 0.17; Ru(s) -3.82 2.78 -0.26; Ru(s) -6.46 2.77 0.03; Ru(s) -3.78 0.00 -0.33; Ru(s) -6.40 0.01 0.11"}, "run_times": ["a search for a fragment's poses with the learned potential PET-MAD (70 atoms): 579 s on 16 vCPUs (AMD EPYC).", "relaxations with a learned potential, and not DFT (70 atoms): 16 s on one shared H100.", "rev-vdW-DF2 relaxation of a slab, 6 runs (56 to 70 atoms): 27 to 647 s each on 16 vCPUs (AMD EPYC, Intel Xeon).", "rev-vdW-DF2 single point on a slab, with a search for lower electronic states, 3 runs (56 to 70 atoms): 19 to 386 s each on 16 vCPUs (AMD EPYC).", "r²SCAN+rVV10 single point on a slab, with a search for lower electronic states, 2 runs (56 to 70 atoms): 107 to 288 s each on 16 vCPUs (AMD EPYC, Intel Xeon).", "optB88-vdW single point on a slab, with a search for lower electronic states, 2 runs (56 to 70 atoms): 45 to 68 s each on 16 vCPUs (AMD EPYC, Intel Xeon).", "RPBE single point on a slab, with a search for lower electronic states, 2 runs (56 to 70 atoms): 29 to 109 s each on 16 vCPUs (AMD EPYC, Intel Xeon).", "rev-vdW-DF2 force constants of an adsorbate by finite differences in the DFT code, 3 runs (70 atoms): 464 to 819 s each on 16 vCPUs (AMD EPYC, Intel Xeon)."]}